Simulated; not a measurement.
{"formula": "LaAuOSe", "space_group": "P2_1", "property": "spin–orbit splittings at the band edges", "method": {"name": "r²SCAN with spin–orbit coupling", "program": "dft", "known_error": "In our tests on 11 semiconductors with no atom heavier than tellurium, r²SCAN's split-off energies were typically 5% under the measured ones (in Carrier and Wei, arXiv:cond-mat/0403409), while its gaps are usually too narrow, and its spin splittings have had only one test against measurement (Sakano et al., arXiv:1205.3005)."}, "notes": ["The bands, and so the gap, were made self-consistent with spin–orbit coupling, with no atom moved.", "Coordinates of k are in the reciprocal axes of the conventional cell.", "The remaining notes are on the crystal's structure and ground state.", "In our tests on compounds of Rh, Ir, Pd, Pt or Au with oxygen or a halogen, the gap in r²SCAN+rVV10 was typically 30 to 50% narrower than HSE06's, which may itself be too wide."], "caution": "The crystal's structure or ground state is in some doubt; see the notes after the results.", "values": {"r²SCAN_gap_without_the_coupling_eV": 1.61, "r²SCAN_gap_with_the_coupling_eV": 1.55, "valence_top_at": "near k = (0.06, 0, 0.25)", "conduction_bottom_at": "near k = (0, 0, 0.42)", "valence_spin_splitting_meV": 93, "valence_spin_splitting_coefficient_α_eV_Å": 0.67, "conduction_spin_splitting_meV": 7, "conduction_spin_splitting_coefficient_α_eV_Å": 0.22}, "structure": {"cell": {"a": 5.847, "b": 5.878, "c": 10.209, "beta": 92.27}, "sites": [["La", "2a", 0.0077, -0.0013, 0.1185], ["La", "2a", 0.497, 0.0004, 0.8855], ["Au", "2a", 0.2092, 0.2091, 0.6435], ["Au", "2a", 0.3748, 0.5399, 0.484], ["O", "2a", 0.2487, 0.2478, -0.0022], ["O", "2a", 0.2462, 0.7508, -0.0017], ["Se", "2a", 0.0888, 0.4462, 0.308], ["Se", "2a", 0.4983, 0.5192, 0.7192]], "relaxed_in": "r²SCAN+rVV10", "starting_structure": "a calculated one from the Open Quantum Materials Database"}, "ground_state": {"method": "r²SCAN+rVV10", "program": "dft", "energy_above_hull_meV_per_atom": 92, "magnetic_order": "none"}, "notes_on_the_results": {"notes": ["Without the coupling, neither edge is a threefold level that lies clear of the other bands, so no split-off energy is given.", "Spins at the valence edge: the band's two branches lie 93 meV apart. The edge lies 0.166 Å⁻¹ from the zone-boundary point k = (0, 0, 0.5), where time reversal makes them meet, and 25 meV higher than the band there. Near that point they part by 2αk, with a linear coefficient α of 0.67 eV Å along [1 0 0], 0.49 along [0 1 0], and next to nothing at right angles to both. The edge's offset is partly in a direction with less splitting, and parts the levels only as 0.073 Å⁻¹ would at the largest α. The spins turn the opposite way to k as k goes round the point, in Dresselhaus's pattern. Their component along any one axis makes up at most 65% of their squared length, with each direction of k weighted by its splitting squared. Rashba's pattern makes up 15% of the spins' squared length, with the same weights.", "Spins at the conduction edge: the band's two branches lie 6.8 meV apart. The edge lies 0.051 Å⁻¹ from the zone-boundary point k = (0, 0, 0.5), where time reversal makes them meet, and 2.0 meV lower than the band there. Near that point they part by 2αk, with a linear coefficient α of 0.22 eV Å roughly along [1 0 0] and 0.09 across it. The edge's offset is partly in a direction with less splitting, and parts the levels only as 0.015 Å⁻¹ would at the largest α. The spins point towards the point or away from it, in a radial pattern, one way where k lies roughly along [3 0 1] and the other way where it lies across that. Their component along any one axis makes up at most 82% of their squared length, with each direction of k weighted by its splitting squared. Rashba's pattern makes up 13% of the spins' squared length, with the same weights.", "The remaining notes are on the crystal's structure and ground state.", "The crystal's relaxation moved far from the starting structure.", "Another structure of this formula, one from OQMD in space group Cmme, lies 89 meV per atom below the crystal."]}, "run_times": {"this_property": ["r²SCAN single point (16 atoms, 36 k-points): 33 s on 4 vCPUs (Intel Xeon).", "r²SCAN single point (16 atoms, 120 k-points): 19 s on 16 vCPUs (Intel Xeon).", "r²SCAN single point with band energies (16 atoms, 36 k-points, bands at 85 k-points): 32 s on 16 vCPUs (AMD EPYC).", "r²SCAN single point with band energies (16 atoms, 36 k-points, bands at 19 k-points): 67 s on 4 vCPUs (Intel Xeon).", "r²SCAN+SOC single point with band energies (16 atoms, 36 k-points, with a search for the band edges over many further k-points): 88 s on 16 vCPUs (AMD EPYC).", "Together these used 44 vCPU-minutes."]}}